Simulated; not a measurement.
{"formula": "Sc10Si3As3", "space_group": "P-62m", "property": "Bader charges", "method": {"name": "r²SCAN, with Bader's analysis of the density", "program": "our DFT code", "known_error": "In our tests on over 100 crystals, our DFT code's and VASP's mean charges of an element differed by 0.01 e in the median, and by about 0.3 e at most, in perchlorates, where our DFT code's match a calculation with all the electrons."}, "notes": ["Sites are numbered by element in the order of the structure's list, and are given only where an element's atoms differ by 0.05 e or more.", "A Bader charge is not an oxidation state: in a salt it's usually smaller, and in an alloy it also counts how the atoms share the space.", "Our own script averages the atoms' charges, and gives any maximum of the density on a bond between two like atoms of a non-metal or metalloid to those atoms.", "Electrons between the atoms, as in an electride, count as an atom's unless the density has a maximum there."], "values": {"mean_charges_e": {"Sc": 1.35, "Si": -2.32, "As": -2.05}, "charges_of_unlike_sites_e": {"Sc1": 1.37, "Sc2": 1.27, "Sc3": 1.39}, "mean_basin_volumes_Å3": {"Sc": 12.9, "Si": 30.3, "As": 29.3}, "electrons_outside_the_atoms_per_formula_unit": 0.37}, "structure": {"cell": {"a": 7.894, "c": 5.781}, "sites": [["Sc", "3f", 0.2452, 0, 0], ["Sc", "3g", 0.7549, 0, 0.5], ["Sc", "4h", "1/3", "2/3", 0.2463], ["Si", "3f", 0.6107, 0, 0], ["As", "3g", 0.3895, 0, 0.5]], "relaxed_in": "r²SCAN", "starting_structure": "a calculated one from the Alexandria database"}, "ground_state": {"method": "r²SCAN", "program": "our DFT code", "energy_above_hull_meV_per_atom": 0, "magnetic_order": "none"}, "notes_on_the_results": {"notes": ["The density has maxima away from the nuclei, whose 0.37 electrons per formula unit belong to no atom."]}, "run_times": {"this_property": ["Our DFT code, r²SCAN single point with Bader charges (16 atoms, 441 k-points): 21 s on 16 vCPUs (AMD EPYC)."]}}